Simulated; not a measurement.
{"formula": "Mg8AuZn2", "space_group": "C2/m", "property": "orbital make-up of the electronic states", "method": {"name": "r²SCAN, with Löwdin's projections of the states", "program": "our DFT code", "known_error": "In our tests on 61 crystals, our DFT code and VASP agreed within 0.05 eV on a centre and 1 point on a share nine times in ten, but another choice of orbitals often changes a share by 10 to 60% of itself, and typically moves a centre by 0.1 eV, or by 0.3 for an early metal's d and 0.7 for a metal's p."}, "notes": ["Our DFT code projects the states on free atoms' orbitals, made orthogonal by Löwdin's method, and our own script averages over energy, so counts and shares are approximate.", "A shell's centre is the mean energy of the middle 80% of its filled states, over all its element's atoms, and its marks are the means around their 10% and 90% points. Its count includes its share of the bonds, so a formally empty shell has one too.", "In our tests against measurement (in arXiv:1505.05245 and arXiv:2007.11150), r²SCAN put the d states of Zn and Cd 1.6 to 3.2 eV too high.", "Energies are from the Fermi level, and states are counted down to −12 eV, or −17 for Zn 3d. A shell may have gaps between its marks, so its centre is a mean and needn't be a level. Weight in a distant band can pull a mark far out, and the centre too.", "Densities of states are of both spins, and are converged to about 5%, except beside narrow peaks and in dips. Those at the Fermi level are averaged over about 0.1 eV, so beside a steep edge they take in its tail.", "These states are calculated without spin–orbit coupling, which would split Au 5d."], "caution": "Some of these results are doubtful; see the notes after them.", "values": {"filled_shells": {"Au 5d": {"electrons_per_atom": 9.8, "centre_eV": -5.3, "lower_mark_eV": -5.6, "upper_mark_eV": -4.8}, "Zn 3d": {"electrons_per_atom": 10.0, "centre_eV": -7.59, "lower_mark_eV": -7.6, "upper_mark_eV": -7.5}}, "states_at_the_fermi_level_per_eV_per_atom": 0.29, "mean_states_per_eV_per_atom_in_ranges_from_the_fermi_level": {"−1.5 to 0 eV": 0.34, "−0.3 to 0 eV": 0.31, "0 to 0.3 eV": 0.31, "0 to 1.5 eV": 0.33}, "shares_at_the_fermi_level_percent": {"Au 5d": 1, "the rest": 99}, "states_at_the_fermi_level_per_eV_per_atom_of_its_element": {"Au 5d": 0.028, "Zn 3d": 0.004}}, "structure": {"cell": {"a": 15.45, "b": 4.598, "c": 6.654, "beta": 113.22}, "sites": [["Mg", "4i", 0.1029, 0, 0.4422], ["Mg", "4i", 0.166, 0, 0.9334], ["Mg", "4i", 0.3123, 0, 0.7352], ["Mg", "4i", 0.4784, 0, 0.2252], ["Au", "2a", 0, 0, 0], ["Zn", "4i", 0.319, 0, 0.325]], "relaxed_in": "r²SCAN", "starting_structure": "a calculated one from the Alexandria database"}, "ground_state": {"method": "r²SCAN", "program": "our DFT code", "energy_above_hull_meV_per_atom": 38, "magnetic_order": "none"}, "notes_on_the_results": {"notes": ["Within 1.5 eV of the Fermi level the density of states, per eV and atom and averaged over about 0.1 eV, is highest (0.39) at −1.20 eV. Within 1.5 eV of the Fermi level it is lowest (0.29) at the Fermi level.", "The rest of the states lies in shells that aren't named, such as most elements' outer s, or in no orbital, as between the atoms. At the Fermi level it is so large that the named shells are a poor description. Most metals' empty p shells aren't projected on, so their neighbours' counts and shares take in part of that weight."]}, "run_times": {"this_property": ["Our DFT code, r²SCAN single point with density of states (11 atoms, 384 k-points, 2,475-point k-mesh for the density of states): 50 s on 16 vCPUs (AMD EPYC)."]}}